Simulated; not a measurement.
{"formula": "Cs2AuF6", "space_group": "C2/m", "property": "refractive index and optical absorption", "method": {"name": "r²SCAN by independent particles, moved to HSE06's gap, without excitons, local fields, phonons or spin–orbit coupling", "program": "dft", "known_error": "We have no test on magnets, and in our tests on 54 other crystals with direct gaps over 1.2 eV, it missed the refractive index measured below the gap by 3% on average."}, "notes": ["The onsets share the error of HSE06's gap. We have no test on such magnets, and in our tests on 44 magnetic insulators of 3d metals HSE06 missed the measured gap by 0.7 eV on average.", "The remaining notes are on the crystal's structure and ground state.", "r²SCAN can choose the wrong magnetic order, or give one to a crystal that really has none."], "caution": "Some of these results are doubtful; see the notes after them.", "structure": {"cell": {"a": 11.167, "b": 6.166, "c": 5.008, "beta": 89.84}, "sites": [["Cs", "4i", 0.3285, 0, 0.7084], ["Au", "2a", 0, 0, 0], ["F", "4i", 0.1686, 0, 0.2138], ["F", "8j", 0.0699, 0.2273, 0.7801]], "relaxed_in": "r²SCAN", "starting_structure": "a calculated one from the Alexandria database"}, "values": {"refractive_index_at_long_wavelengths": 1.68, "electronic_permittivity": 2.82, "refractive_index_at_589_nm": 1.72, "refractive_index_at_589_nm_by_polarisation": {"at 19° from c": 1.67, "along b": 1.69, "at 19° from a": 1.79}, "birefringence_at_long_wavelengths": 0.079, "birefringence_at_589_nm": 0.115, "abbe_number": null, "onset_of_direct_absorption_at_1_per_μm_eV": 2.68, "onset_above_band_gap_eV": 0.06, "onset_of_direct_absorption_at_10_per_μm_eV": 4.67, "direct_absorption_at_589_nm_per_μm": 0, "efficiency_of_an_ideal_solar_cell_0.5_μm_thick_by_direct_absorption_percent": 3.1}, "ground_state": {"method": "r²SCAN", "program": "dft", "energy_above_hull_meV_per_atom": 0, "magnetic_order": "antiferromagnetic"}, "notes_on_the_results": {"notes": ["Every transition is moved up by 1.39 eV, which makes the least direct gap 2.65 eV, as in HSE06. The band gap in HSE06 is 2.61 eV, and without phonons nothing is absorbed between the two.", "The transition across r²SCAN's least direct gap is forbidden or nearly so: its Kane energy 2|p|²/m is under 0.01 eV. No transition at that point up to 3.0 eV higher has a mean Kane energy of 1 eV.", "Some polarisation reaches 1 per μm at 2.67 eV, but from 3.13 to 4.07 eV none does, and only at 4.17 eV do they all. The first polarisation lies at 11° from a and the last at 38° from c, 41° apart. In between, the strongest absorption falls back to 0.00 per μm, at 3.31 eV.", "Up to 10 eV, the mean ε₂, smoothed by 0.1 eV, has peaks of 6.0 at 4.8 eV, 1.4 at 6.3 eV and 7.6 at 7.2 eV.", "The mean index rises by 0.0441 from 656 to 486 nm, for an Abbe number of 16.3, which doesn't count, since the crystal absorbs at or near those wavelengths.", "Sunlight (AM1.5G) offers 4.9 mA/cm² above the band gap of 2.61 eV, of which a film 500 nm thick on a mirror, with no reflection at its front, absorbs 1.5. With only the radiative loss of a perfect absorber with that gap, a film's efficiency would be 3.1%. That is as uncertain as the absorption near the edge.", "The shift exceeds the gap that it corrects, so the strength of the absorption near the edge is uncertain. Where that absorption is strong, the index is uncertain too, even at long wavelengths. In a magnet one shift for all transitions is crude, and those within an ion's own shell, which colour many such crystals, are missing. If p, d or f levels of Au form a band edge, spin–orbit coupling mixes them, which can brighten a weak or forbidden transition, though not one that parity forbids, and can shrink the spread between polarisations.", "A weaker band lies below the main absorption, and the onset at 1 per μm may be either's.", "The remaining notes are on the crystal's structure and ground state.", "Without a U, the gap in r²SCAN of a compound with moments on an open d shell can be several times too narrow."]}, "run_times": {"this_property": ["HSE06 single point with band energies (18 atoms, 24 k-points, bands at 4 k-points, spin-polarised): 41 s on 16 vCPUs (Intel Xeon).", "r²SCAN single point with independent-particle optics (18 atoms, 120 k-points, 147 bands, k·p interpolation between the k-points, spin-polarised): 59 s on 16 vCPUs (Intel Xeon).", "r²SCAN single point with independent-particle optics (18 atoms, 120 k-points, 1 k-point for the optics, 26 empty bands, spin-polarised): 43 s on 16 vCPUs (Intel Xeon).", "Together these used 38 vCPU-minutes."]}}